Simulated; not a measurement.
{"formula": "CuMg3O4", "space_group": "Pm-3m", "property": "plasma frequency and Fermi velocity", "method": {"name": "r²SCAN", "program": "The DFT code and BoltzTraP2 26.3.1", "known_error": "In our tests on 28 metals, its plasma frequencies missed the measured ones by 13% in the median and were mostly too high, most of all in the magnets Fe and FeSn, at 1.7 and 2.6 times the measured."}, "notes": ["BoltzTraP2 interpolated the bands from 354 irreducible k-points. The sums over the Fermi surface are at 300 K, without spin–orbit coupling, averaged over magnetic domains. The plasma frequency is Drude's, unscreened. All electrons are taken to have one mean free path λ, which isn't calculated. Correlations that make electrons heavier are left out.", "These are the figures of the magnetic order that is given, and can change much with that order.", "The remaining notes are on the crystal's structure and ground state.", "Without a U, r²SCAN can turn an insulating oxide or halide with moments into a metal.", "r²SCAN can give a metal moments that are too large, or that the real one lacks, and can choose the wrong order."], "values": {"plasma_frequency_eV": 2.82, "rms_fermi_velocity_1e5_m_per_s": 4.23, "resistivity_times_mean_free_path_1e-16_ohm_m2": 26.9}, "structure": {"cell": {"a": 4.199}, "sites": [["Cu", "1a", 0, 0, 0], ["Mg", "3c", 0, 0.5, 0.5], ["O", "1b", 0.5, 0.5, 0.5], ["O", "3d", 0.5, 0, 0]], "relaxed_in": "r²SCAN", "starting_structure": "a calculated one from the Materials Project"}, "ground_state": {"method": "r²SCAN", "program": "dft", "energy_above_hull_meV_per_atom": 30, "magnetic_order": "antiferromagnetic"}, "run_times": {"this_property": ["r²SCAN single point with band energies, 5 runs (16 atoms, 864 k-points, spin-polarised): from 18 s (bands at 60 k-points) to 32 s (bands at 320 k-points) on 16 vCPUs (AMD EPYC), summing to 2.0 min.", "BoltzTraP2, band interpolation and Boltzmann transport, 3 runs (16 atoms, 6 bands): from 4 s (60 irreducible k-points) to 5 s (354 irreducible k-points) on 4 vCPUs (Intel Xeon), summing to 13 s.", "Together these used 33 vCPU-minutes."]}}